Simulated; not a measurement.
{"formula": "CaRuIrAs2", "space_group": "I-4m2", "property": "electric field gradients and quadrupole couplings", "method": {"name": "r²SCAN", "program": "dft", "known_error": "These runs use's own PAW data, which differ from the ground state's."}, "notes": ["The gradients are for atoms at rest. Vzz is the tensor's principal value of largest size. A coupling is the size of eQVzz/h, for the isotope's tabulated quadrupole moment Q (Stone, IAEA, INDC(NDS)-0833, 2021).", "Spin–orbit coupling is left out, which can move the gradients at and beside Ir. In our tests it moved some heavy elements' by next to nothing, and Bi's in Bi₂Se₃ by over half."], "caution": "Some of these results are doubtful; see the notes after them.", "values": {"sites": {"Ca": {"Vzz_1e21_V_per_m2": -1.31, "asymmetry": 0.0, "isotope": "43Ca", "quadrupole_coupling_size_MHz": 1.29, "highest_NQR_line_MHz": 0.277}, "Ru": {"Vzz_1e21_V_per_m2": 0.8, "asymmetry": 0.0, "isotope": "101Ru", "quadrupole_coupling_size_MHz": 8.86, "highest_NQR_line_MHz": 2.66}, "Ir": {"Vzz_1e21_V_per_m2": 10.8, "asymmetry": 0.0, "Vzz_axis": "along c", "isotope": "191Ir", "quadrupole_coupling_size_MHz": 212, "highest_NQR_line_MHz": 106}, "As": {"Vzz_1e21_V_per_m2": -2.81, "asymmetry": 0.99, "isotope": "75As", "quadrupole_coupling_size_MHz": 21.2, "highest_NQR_line_MHz": 12.2}}}, "structure": {"cell": {"a": 4.099, "c": 11.176}, "sites": [["Ca", "2a", 0, 0, 0], ["Ru", "2c", 0, 0.5, 0.25], ["Ir", "2d", 0, 0.5, 0.75], ["As", "4e", 0, 0, 0.3668]], "relaxed_in": "r²SCAN", "starting_structure": "a calculated one from the Alexandria database"}, "ground_state": {"method": "r²SCAN", "program": "dft", "energy_above_hull_meV_per_atom": 32, "magnetic_order": "none"}, "notes_on_the_results": {"notes": ["By Löwdin's projections in the DFT code, Ir's d orbitals hold 8.14 electrons, and dxy + dx²−y² − (dxz + dyz)/2 − dz² is −0.17, with z along the axis of Vzz. These counts move charge from anions to cations, so they compare only between sites with like neighbours, and to about 0.03 electron. A positive imbalance makes Vzz more positive, but uneven p orbitals, which aren't counted, often outweigh it.", "The gradient at Ir is less sure than the known error says.", "At Ca, Ru and As, a coarser mesh of k-points may change the gradient by up to a quarter, or by 0.04 × 10²¹ V/m² where it is small.", "Where the asymmetry is near 1, Vzz's sign and axis say little."]}, "run_times": {"this_property": ["r²SCAN single point with electric field gradients (5 atoms, 4,000 k-points): 40 s on 4 vCPUs (Intel Xeon).", "r²SCAN single point with electric field gradients on a coarser k-mesh as a check (5 atoms, 1,944 k-points): 28 s on 4 vCPUs (Intel Xeon).", "r²SCAN single point (5 atoms, 864 k-points): 16 s on 4 vCPUs (AMD EPYC).", "Together these used 5.6 vCPU-minutes."]}}